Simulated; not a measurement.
{"series": "A free film of monoclinic (P2₁/c) HfO2 with (111) faces, 2 layers of cations thick, at its crystal's own lattice, with both faces ended alike", "what_changes": "the ending", "about": "These values are gathered from the members' own records, and the series may have further members that aren't given here. A pair of members is compared in the methods that have both. The methods disagree on it if two put it in opposite orders, each by more than any stated margin, and it's otherwise too close to tell if one is within that margin. Signs are counted likewise. A percentage is null where the mean size is within the margin. Agreement between methods doesn't show that they're right.", "quantities": [{"quantity": "the film's gap, in eV", "methods_and_checks": [{"for": ["bare"], "about": "Single points, in VASP unless another code is named, on r²SCAN+rVV10 structures that the learned potential PET-MAD searched, at 0 K with static nuclei. One-shot HSE06 is HSE06's energy and levels on r²SCAN+rVV10's orbitals, without self-consistency. The crystals' ionisation energies in HSE06, one-shot or self-consistent, against 9 from photoemission on oxides and GaN: 7% off on average (our mark is 10%), and 3 are too large in size; the changes between them are 71% off (mark 50%), and 24 of 27 go the right way. This missed our marks. A search with twice the effort, from another seed, found a lower form, by over 0.02 J/m², in 0 of 40 bare films that keep their phase. The largest gain was 0.00 J/m², or 0% of their mean surface energy. The records give the forms so found, but a film with no such start may have missed as much. One-shot gaps are wider than self-consistent ones by 10% in TiO2, 32% in CeO2, and within 5% of them in our other compounds that had both."}, {"for": ["4 × (H2O taken up) on each face"], "about": "Single points, in VASP unless another code is named, on r²SCAN+rVV10 structures that the learned potential PET-MAD searched, at 0 K with static nuclei. One-shot HSE06 is HSE06's energy and levels on r²SCAN+rVV10's orbitals, without self-consistency. The crystals' ionisation energies in HSE06, one-shot or self-consistent, against 9 from photoemission on oxides and GaN: 7% off on average (our mark is 10%), and 3 are too large in size; the changes between them are 71% off (mark 50%), and 24 of 27 go the right way. This missed our marks. A search with twice the effort, from another seed, found a lower form, by over 0.02 J/m², in 3 of 34 films with an ending or moved ions that keep their phase. The largest gain was 0.09 J/m², or 8% of their mean surface energy. The records give the forms so found, but a film with no such start may have missed as much. With hydrogen on the faces, the levels depend on which of several nearly tied arrangements is lowest. In 33 of our first 94 watered films with several forms, those within 0.1 eV of each other differed by over 0.5 eV in the vacuum's step, and by up to 1.9 eV, or 30% of an ionisation energy. One-shot gaps are wider than self-consistent ones by 10% in TiO2, 32% in CeO2, and within 5% of them in our other compounds that had both."}, {"for": ["4 × (O replaced by 2 F) on each face"], "about": "Single points, in VASP unless another code is named, on r²SCAN+rVV10 structures that the learned potential PET-MAD searched, at 0 K with static nuclei. One-shot HSE06 is HSE06's energy and levels on r²SCAN+rVV10's orbitals, without self-consistency. The crystals' ionisation energies in HSE06, one-shot or self-consistent, against 9 from photoemission on oxides and GaN: 7% off on average (our mark is 10%), and 3 are too large in size; the changes between them are 71% off (mark 50%), and 24 of 27 go the right way. This missed our marks. A search with twice the effort, from another seed, found a lower form, by over 0.02 J/m², in 3 of 34 films with an ending or moved ions that keep their phase. The largest gain was 0.09 J/m², or 8% of their mean surface energy. The records give the forms so found, but a film with no such start may have missed as much. One-shot gaps are wider than self-consistent ones by 10% in TiO2, 32% in CeO2, and within 5% of them in our other compounds that had both."}], "members": [{"member": "bare", "r²SCAN+rVV10": 4.69, "one-shot HSE06": 5.82, "HSE06": 5.69}, {"member": "4 × (H2O taken up) on each face", "r²SCAN+rVV10": 5.08, "one-shot HSE06": 6.33, "HSE06": 6.14}, {"member": "4 × (O replaced by 2 F) on each face", "note": "A film that we count as having left this phase is 0.19 J/m² lower in r²SCAN+rVV10. Any faces with which it leaves its phase are passed over, so its faces needn't be those that it has at other thicknesses.", "r²SCAN+rVV10": 5.47, "one-shot HSE06": 6.86, "HSE06": 6.75}], "agreement": {"margin": 0.05, "all methods": {"on_each_member's_sign": {"agree": 3, "disagree": 0}, "on_each_pair's_order": {"agree": 3, "disagree": 0}}, "one-shot HSE06 against r²SCAN+rVV10": {"on_each_member's_sign": {"agree": 3, "disagree": 0}, "on_each_pair's_order": {"agree": 3, "disagree": 0}, "mean_difference": 1.26, "mean_absolute_difference_as_percent_of_the_mean_size": 24.7, "mean_absolute_difference_in_changes_between_members_as_percent_of_their_mean_size": 33.3}, "HSE06 against r²SCAN+rVV10": {"on_each_member's_sign": {"agree": 3, "disagree": 0}, "on_each_pair's_order": {"agree": 3, "disagree": 0}, "mean_difference": 1.11, "mean_absolute_difference_as_percent_of_the_mean_size": 21.9, "mean_absolute_difference_in_changes_between_members_as_percent_of_their_mean_size": 35.9}}}, {"quantity": "the crystal's ionisation energy through the film's faces, as their mean, in eV", "methods_and_checks": [{"for": ["bare"], "about": "Single points, in VASP unless another code is named, on r²SCAN+rVV10 structures that the learned potential PET-MAD searched, at 0 K with static nuclei. One-shot HSE06 is HSE06's energy and levels on r²SCAN+rVV10's orbitals, without self-consistency. The crystals' ionisation energies in HSE06, one-shot or self-consistent, against 9 from photoemission on oxides and GaN: 7% off on average (our mark is 10%), and 3 are too large in size; the changes between them are 71% off (mark 50%), and 24 of 27 go the right way. This missed our marks. A search with twice the effort, from another seed, found a lower form, by over 0.02 J/m², in 0 of 40 bare films that keep their phase. The largest gain was 0.00 J/m², or 0% of their mean surface energy. The records give the forms so found, but a film with no such start may have missed as much. One-shot gaps are wider than self-consistent ones by 10% in TiO2, 32% in CeO2, and within 5% of them in our other compounds that had both."}, {"for": ["4 × (H2O taken up) on each face"], "about": "Single points, in VASP unless another code is named, on r²SCAN+rVV10 structures that the learned potential PET-MAD searched, at 0 K with static nuclei. One-shot HSE06 is HSE06's energy and levels on r²SCAN+rVV10's orbitals, without self-consistency. The crystals' ionisation energies in HSE06, one-shot or self-consistent, against 9 from photoemission on oxides and GaN: 7% off on average (our mark is 10%), and 3 are too large in size; the changes between them are 71% off (mark 50%), and 24 of 27 go the right way. This missed our marks. A search with twice the effort, from another seed, found a lower form, by over 0.02 J/m², in 3 of 34 films with an ending or moved ions that keep their phase. The largest gain was 0.09 J/m², or 8% of their mean surface energy. The records give the forms so found, but a film with no such start may have missed as much. With hydrogen on the faces, the levels depend on which of several nearly tied arrangements is lowest. In 33 of our first 94 watered films with several forms, those within 0.1 eV of each other differed by over 0.5 eV in the vacuum's step, and by up to 1.9 eV, or 30% of an ionisation energy. One-shot gaps are wider than self-consistent ones by 10% in TiO2, 32% in CeO2, and within 5% of them in our other compounds that had both."}, {"for": ["4 × (O replaced by 2 F) on each face"], "about": "Single points, in VASP unless another code is named, on r²SCAN+rVV10 structures that the learned potential PET-MAD searched, at 0 K with static nuclei. One-shot HSE06 is HSE06's energy and levels on r²SCAN+rVV10's orbitals, without self-consistency. The crystals' ionisation energies in HSE06, one-shot or self-consistent, against 9 from photoemission on oxides and GaN: 7% off on average (our mark is 10%), and 3 are too large in size; the changes between them are 71% off (mark 50%), and 24 of 27 go the right way. This missed our marks. A search with twice the effort, from another seed, found a lower form, by over 0.02 J/m², in 3 of 34 films with an ending or moved ions that keep their phase. The largest gain was 0.09 J/m², or 8% of their mean surface energy. The records give the forms so found, but a film with no such start may have missed as much. One-shot gaps are wider than self-consistent ones by 10% in TiO2, 32% in CeO2, and within 5% of them in our other compounds that had both."}], "members": [{"member": "bare", "r²SCAN+rVV10": 7.34, "one-shot HSE06": 8.08, "HSE06": 8.05}, {"member": "4 × (H2O taken up) on each face", "r²SCAN+rVV10": 6.4, "one-shot HSE06": 7.13, "HSE06": 7.12}, {"member": "4 × (O replaced by 2 F) on each face", "note": "A film that we count as having left this phase is 0.19 J/m² lower in r²SCAN+rVV10. Any faces with which it leaves its phase are passed over, so its faces needn't be those that it has at other thicknesses.", "r²SCAN+rVV10": 10.15, "one-shot HSE06": 10.88, "HSE06": 11.03}], "agreement": {"margin": 0.05, "all methods": {"on_each_member's_sign": {"agree": 3, "disagree": 0}, "on_each_pair's_order": {"agree": 3, "disagree": 0}}, "one-shot HSE06 against r²SCAN+rVV10": {"on_each_member's_sign": {"agree": 3, "disagree": 0}, "on_each_pair's_order": {"agree": 3, "disagree": 0}, "mean_difference": 0.733, "mean_absolute_difference_as_percent_of_the_mean_size": 9.2, "mean_absolute_difference_in_changes_between_members_as_percent_of_their_mean_size": 0.3}, "HSE06 against r²SCAN+rVV10": {"on_each_member's_sign": {"agree": 3, "disagree": 0}, "on_each_pair's_order": {"agree": 3, "disagree": 0}, "mean_difference": 0.77, "mean_absolute_difference_as_percent_of_the_mean_size": 9.7, "mean_absolute_difference_in_changes_between_members_as_percent_of_their_mean_size": 4.5}}}, {"quantity": "the mean surface stress, in N/m", "methods_and_checks": [{"for": ["bare"], "about": "Single points, in VASP unless another code is named, on r²SCAN+rVV10 structures that the learned potential PET-MAD searched, at 0 K with static nuclei. One-shot HSE06 is HSE06's energy and levels on r²SCAN+rVV10's orbitals, without self-consistency. It hasn't been checked against measurements. A search with twice the effort, from another seed, found a lower form, by over 0.02 J/m², in 0 of 40 bare films that keep their phase. The largest gain was 0.00 J/m², or 0% of their mean surface energy. The records give the forms so found, but a film with no such start may have missed as much."}, {"for": ["4 × (H2O taken up) on each face", "4 × (O replaced by 2 F) on each face"], "about": "Single points, in VASP unless another code is named, on r²SCAN+rVV10 structures that the learned potential PET-MAD searched, at 0 K with static nuclei. One-shot HSE06 is HSE06's energy and levels on r²SCAN+rVV10's orbitals, without self-consistency. It hasn't been checked against measurements. A search with twice the effort, from another seed, found a lower form, by over 0.02 J/m², in 3 of 34 films with an ending or moved ions that keep their phase. The largest gain was 0.09 J/m², or 8% of their mean surface energy. The records give the forms so found, but a film with no such start may have missed as much."}], "members": [{"member": "bare", "r²SCAN+rVV10": 3.79}, {"member": "4 × (H2O taken up) on each face", "r²SCAN+rVV10": 0.4}, {"member": "4 × (O replaced by 2 F) on each face", "note": "A film that we count as having left this phase is 0.19 J/m² lower in r²SCAN+rVV10. Any faces with which it leaves its phase are passed over, so its faces needn't be those that it has at other thicknesses.", "r²SCAN+rVV10": -0.72}]}]}